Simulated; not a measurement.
{"formula": "Hf4GaAlC2", "space_group": "P-6m2", "property": "Bader charges", "method": {"name": "r²SCAN, with Bader's analysis of the density", "program": "our DFT code", "known_error": "In our tests on over 100 crystals, our DFT code's and VASP's mean charges of an element differed by 0.01 e in the median, and by about 0.3 e at most, in perchlorates, where our DFT code's match a calculation with all the electrons."}, "notes": ["Sites are numbered by element in the order of the structure's list, and are given only where an element's atoms differ by 0.05 e or more.", "A Bader charge is not an oxidation state: in a salt it's usually smaller, and in an alloy it also counts how the atoms share the space.", "Our own script averages the atoms' charges, and gives any maximum of the density on a bond between two like atoms of a non-metal or metalloid to those atoms.", "Electrons between the atoms, as in an electride, count as an atom's unless the density has a maximum there.", "The values leave out spin–orbit coupling."], "structure": {"cell": {"a": 3.272, "c": 14.127}, "sites": [["Hf", "2g", 0, 0, 0.3352], ["Hf", "2h", "1/3", "2/3", 0.1586], ["Ga", "1a", 0, 0, 0], ["Al", "1d", "1/3", "2/3", 0.5], ["C", "2i", "2/3", "1/3", 0.2464]], "relaxed_in": "r²SCAN", "starting_structure": "a calculated one, made by putting other elements into a structure from the Materials Project or the Crystallography Open Database and relaxing it with the learned potential PET-OMat"}, "values": {"mean_charges_e": {"Hf": 1.63, "Ga": -1.09, "Al": -0.9, "C": -2.26}, "charges_of_unlike_sites_e": {"Hf1": 1.57, "Hf2": 1.68}, "mean_basin_volumes_Å3": {"Hf": 13.9, "Ga": 23.7, "Al": 24.2, "C": 13.8}}, "ground_state": {"method": "r²SCAN", "program": "our DFT code", "energy_above_hull_meV_per_atom": 27, "magnetic_order": "none"}, "run_times": {"this_property": ["Our DFT code, r²SCAN single point with Bader charges (8 atoms, 900 k-points): 44 s on 4 vCPUs (AMD EPYC)."]}}